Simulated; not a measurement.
{"formula": "HgCd3Te4", "space_group": "I-42m", "property": "Seebeck coefficient against doping and temperature", "of": {"carriers": "holes"}, "method": {"name": "Boltzmann equation at a constant relaxation time, on HSE06's bands with spin–orbit coupling, as our own script fitted them to its levels and r²SCAN's", "program": "The DFT code and BoltzTraP2 26.3.1", "known_error": "In our tests on 16 doped crystals with gaps under 1 eV in r²SCAN, it missed 66 measured coefficients by 20 μV/K in the median, and nine in ten by under 70."}, "notes": ["BoltzTraP2 interpolated the bands from 126 k-points that symmetry leaves distinct, and misses further points near the edges by about 1 meV.", "Each mass is that of one parabolic band with as many holes and the same conductivity or Seebeck coefficient.", "The values without an axis are for grains of all orientations side by side.", "While one sign of carrier conducts, the coefficient depends on how the relaxation time changes with energy, and not on its length. The second set of values has scattering in proportion to the density of states, which in doped crystals missed measurements by more, nearly always falling short, and sometimes had the wrong sign.", "The highest power factor is sought among the dopings of 10¹⁷ to 10²¹ per cm³ that give the coefficient the carriers' own sign, and leave the Fermi level within 0.5 eV of the gap.", "Doping only moves the Fermi level in the static crystal's bands, which is crude at 10²¹ per cm³. Phonon drag and polarons are left out, and whether the crystal can be so doped or so heated isn't calculated.", "The remaining notes are on the crystal's structure and ground state.", "Without spin–orbit coupling, a narrow gap in r²SCAN+rVV10 of a compound of Sb, Te, Hg or Tl can be too wide as well as too narrow.", "With spin–orbit coupling a gap in r²SCAN+rVV10 is usually too narrow, so it needn't be nearer the real one than the gap without."], "caution": "Some of these results are doubtful; see the notes after them.", "structure": {"cell": {"a": 6.518, "c": 13.042}, "sites": [["Hg", "2a", 0, 0, 0], ["Cd", "2b", 0, 0, 0.5], ["Cd", "4d", 0, 0.5, 0.25], ["Te", "8i", 0.2494, 0.2494, 0.3747]], "relaxed_in": "r²SCAN+rVV10", "starting_structure": "a calculated one from the Alexandria database"}, "values": {"net_doping_per_cm3": [1e+18, 1e+19, 1e+20, 1e+21], "seebeck_coefficient_microvolt_per_K": {"300 K": [454, 260, 98, 28], "600 K": [548, 351, 168, 57], "900 K": [576, 408, 220, 84]}, "seebeck_coefficient_with_scattering_by_density_of_states_microvolt_per_K": {"300 K": [399, 210, 63, 7], "600 K": [490, 295, 118, 19], "900 K": [69, 340, 160, 34]}, "seebeck_coefficient_by_axis_microvolt_per_K": {"a": {"300 K": [454, 260, 98, 28], "600 K": [548, 351, 168, 57], "900 K": [576, 408, 220, 83]}, "c": {"300 K": [453, 260, 99, 27], "600 K": [548, 351, 168, 58], "900 K": [576, 408, 220, 87]}}, "conductivity_over_relaxation_time_1e18_per_ohm_m_s": {"300 K": [0.057, 0.57, 5.4, 42], "600 K": [0.054, 0.54, 5.2, 41], "900 K": [0.052, 0.51, 4.9, 41]}, "conductivity_over_relaxation_time_by_axis_1e18_per_ohm_m_s": {"a": {"300 K": [0.057, 0.57, 5.4, 42], "600 K": [0.054, 0.54, 5.2, 42], "900 K": [0.052, 0.51, 4.9, 41]}, "c": {"300 K": [0.057, 0.57, 5.4, 41], "600 K": [0.054, 0.54, 5.2, 41], "900 K": [0.052, 0.5, 4.9, 40]}}, "undoped_seebeck_coefficient_microvolt_per_K": {"600 K": -510, "900 K": -332}, "undoped_seebeck_coefficient_with_scattering_by_density_of_states_microvolt_per_K": {"600 K": -719, "900 K": -476}, "undoped_seebeck_coefficient_by_axis_microvolt_per_K": {"a": {"600 K": -511, "900 K": -332}, "c": {"600 K": -509, "900 K": -330}}, "undoped_conductivity_over_relaxation_time_1e18_per_ohm_m_s": {"600 K": 0.00069, "900 K": 0.02}, "undoped_conductivity_over_relaxation_time_by_axis_1e18_per_ohm_m_s": {"a": {"600 K": 0.0007, "900 K": 0.021}, "c": {"600 K": 0.00069, "900 K": 0.02}}, "undoped_carriers_of_each_sign_per_cm3": {"600 K": 1900000000000000.0, "900 K": 6.4e+16}, "fermi_level_below_the_valence_band_top_eV": {"300 K": [-0.07, -0.01, 0.1, 0.4], "600 K": [-0.2, -0.08, 0.07, 0.39], "900 K": [-0.35, -0.17, 0.03, 0.38]}, "conductivity_mass_in_electron_masses": {"300 K": [0.49, 0.49, 0.52, 0.68], "600 K": [0.52, 0.52, 0.54, 0.68], "900 K": [0.56, 0.56, 0.57, 0.69]}, "seebeck_mass_in_electron_masses": {"300 K": [0.73, 0.74, 0.76, 0.93], "600 K": [0.76, 0.76, 0.78, 0.97], "900 K": [0.8, 0.8, 0.82, 0.98]}, "highest_power_factor_over_relaxation_time_1e10_W_per_m_K2_s": {"300 K": 5.4, "600 K": 15, "900 K": 29}, "doping_at_that_power_factor_per_cm3": {"300 K": 6e+19, "600 K": 2e+20, "900 K": 5e+20}, "seebeck_coefficient_at_that_power_factor_microvolt_per_K": {"300 K": 130, "600 K": 131, "900 K": 114}, "gap_of_these_bands_eV": 0.87}, "ground_state": {"method": "r²SCAN+rVV10", "program": "dft", "energy_above_hull_meV_per_atom": 3, "magnetic_order": "none"}, "notes_on_the_results": {"notes": ["The bands are r²SCAN's, corrected by a fit to HSE06's own levels at 35 k-points. Near the edges the fit misses a point that is left out of it by about 1 meV, on average.", "The bands have a gap of 0.87 eV, against a gap of 0.52 eV in r²SCAN with spin–orbit coupling.", "Within 0.3 eV of their top, the valence bands have maxima at Γ (one valley, shared by 2 bands).", "The undoped crystal's own electrons and holes change the coefficient by 10 μV/K or more up to 10¹⁸ per cm³ at 900 K, and the second set's often at heavier doping and lower temperature too. Those values hang on the gap, and on giving electrons and holes the same relaxation time.", "The undoped values hang on the gap, and the coefficient above all on the assumption that electrons and holes have the same relaxation time. At 600 and 900 K they hold only for a perfect crystal, since a real one's defects can outnumber so few carriers. At 300 K the gap is too wide for the sums to give them."]}, "run_times": {"this_property": ["r²SCAN single point, 2 runs (8 atoms): 5 s (32 k-points) and 15 s (147 k-points) on 4 vCPUs (Intel Xeon 6975P-C).", "r²SCAN single point with band energies, 2 runs (8 atoms, 75 k-points): 20 s (bands at 3 k-points) and 22 s (bands at 61 k-points) on 4 vCPUs (AMD EPYC).", "r²SCAN+SOC single point with band energies, 5 runs (8 atoms, 75 k-points): from 13 s (bands at 5 k-points) to 84 s (bands at 70 k-points) on 16 vCPUs, summing to 2.6 min.", "Gaussian-process model of a hybrid's correction to the bands, 3 runs: 1 to 2 s each on 4 vCPUs (Intel Xeon), summing to 4 s.", "HSE06+SOC single point with band energies, 2 runs (8 atoms, 16 k-points, light settings): 5.0 min (bands at 12 k-points) and 6.9 min (bands at 18 k-points) on 16 vCPUs (AMD EPYC).", "BoltzTraP2, band interpolation and Boltzmann transport (8 atoms, 8 bands, 126 irreducible k-points): 6 s on 4 vCPUs (Intel Xeon).", "BoltzTraP2, band interpolation and search for valleys (8 atoms, 8 bands, 126 irreducible k-points): 5 s on 4 vCPUs (Intel Xeon).", "Together these used 4.0 vCPU-hours."]}}